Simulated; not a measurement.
{"formula": "SrLaGa4", "space_group": "P6/mmm", "property": "surface energy and work function", "of": {"face": "(0 0 0 1)", "termination": "half a plane of Sr, with 2 Ga at 2.43 Å beneath it as cut"}, "method": {"name": "r²SCAN on a slab", "program": "dft", "known_error": "In our r²SCAN tests, work functions were 0.2 eV too low on average and up to 0.7 (37 faces of 16 crystals), and five elements' mean surface energies within 21% of measurement; compounds' are untested."}, "notes": ["The surface stress is rough: in our test on one face of a metal, it went from 0.8 to 1.9 N/m with the mesh and the thickness.", "The cut leaves half of one plane on each side, and a face that ends in a whole plane can have very different values.", "The cut breaks 37.2 Sr–Ga (3.48 Å) bonds per nm², for the two new faces together.", "The slab is bare and stoichiometric. A learned potential (PET-OMat) chose its cut and starting positions, from which r²SCAN relaxed it. A reconstruction may have been missed, and no other thickness was tried."], "caution": "Some of these results are doubtful; see the notes after them.", "values": {"surface_energy_J_per_m2": 1.06, "work_function_eV": 1.91, "tensile_surface_stress_averaged_over_directions_N_per_m": -0.4, "outer_atoms_move_out_from_slab_middle_A": {"Sr": -0.38}}, "structure": {"cell": {"a": 4.315, "c": 9.22}, "sites": [["Sr", "1a", 0, 0, 0], ["La", "1b", 0, 0, 0.5], ["Ga", "4h", "1/3", "2/3", 0.2634]], "relaxed_in": "r²SCAN", "starting_structure": "a calculated one, made by putting other elements into a structure from the Materials Project or the Crystallography Open Database and relaxing it with the learned potential PET-OMat", "slab": {"atoms": 24, "thickness_A": 18.4, "surface_cell": {"a": 4.32, "b": 7.47, "gamma": 90.0}}}, "ground_state": {"method": "r²SCAN", "program": "dft", "energy_above_hull_meV_per_atom": 0, "magnetic_order": "none"}, "notes_on_the_results": {"notes": ["Those differ slightly, which adds to the error of any difference between the runs, and can by itself fail a check.", "Another cut of this face gives 1.07 J/m², as the mean of its two sides."]}, "run_times": {"this_property": ["The learned potential PET-OMat, first guess at the structure, which DFT may not use (6 atoms): 7 s on 4 vCPUs (Intel Xeon).", "The learned potential PET-OMat, screening and relaxations of candidate slabs, 3 runs (at most 112 atoms): from 43 s (1 face) to 3.9 min (13 faces) on 16 vCPUs (Intel Xeon), summing to 5.3 min.", "r²SCAN relaxation in a fixed cell, 2 runs (cell with vacuum, 5 steps): 23 s (12 atoms, 81 k-points) and 2.2 min (24 atoms, 45 k-points) on 4 vCPUs (Intel Xeon).", "r²SCAN relaxation in a fixed cell, 2 runs (cell with vacuum): 52 s (24 atoms, 36 k-points, 5 steps) and 87 s (48 atoms, 18 k-points, 6 steps) on 16 vCPUs.", "r²SCAN relaxation in a fixed cell (30 atoms, 36 k-points, cell with vacuum, 6 steps): 5 s on one H100 GPU.", "r²SCAN single point, 6 runs: from 10 s (6 atoms, 1,352 k-points) to 2.6 min (30 atoms, 65 k-points, cell with vacuum) on 4 vCPUs, summing to 7.5 min.", "r²SCAN single point, 3 runs: from 48 s (12 atoms, 702 k-points) to 1.7 min (48 atoms, 39 k-points, cell with vacuum) on 16 vCPUs (Intel Xeon), summing to 3.7 min.", "r²SCAN single point (24 atoms, 104 k-points, cell with vacuum): 14 min on 4 vCPUs (AMD EPYC 7R43).", "Together these used 4.7 vCPU-hours and 5 s of an H100.", "These runs were for 5 cuts of its faces together."]}}